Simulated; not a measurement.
{"formula": "Rb2ErInBr6", "space_group": "P2_1/c", "property": "relaxed structure and formation energy", "method": {"name": "r²SCAN+rVV10", "program": "our DFT code"}, "notes": ["A learned potential took the relaxation's first steps, and DFT finished it. No distortion of lower symmetry was looked for, except any that an order of spins or orbitals brings, so the crystal may be unstable against one.", "The hull is built from a list of measured and predicted phases of these elements, in the same method. Most of those were relaxed by a learned potential and then loosely by DFT, which in a few left the potential's cell as it was.", "A label such as Br1 counts that element's sites, in the structure's order.", "Our list of phases has no other structure of this formula, so none was compared.", "Er is calculated as trivalent, with its 4f electrons held in the core, so their moment and levels are left out. Its PAW file is pslibrary's, regenerated with an added f projector that was set by agreement with VASP.", "Holding 4f in the core leaves false steps in formation energy from one lanthanide to the next. The energy above the hull mostly cancels these steps. A frozen 4f shell overstates the lanthanides' contraction. In our r²SCAN tests against measured cells, insulators' volumes were typically 2% too large with Pr or Nd and 1 to 2% too small with Dy to Tm, against 0.5% too large with Y, La or Lu.", "The gap in r²SCAN+rVV10 is usually too narrow, but the 4f levels that are left out, above all Pr's and Tb's, can really lie inside a wide gap, and make the real one narrower still."], "structure": {"cell": {"a": 7.559, "b": 8.506, "c": 13.249, "beta": 122.21}, "sites": [["Rb", "4e", 0.2919, 0.0926, 0.7481], ["Er", "2a", 0, 0, 0], ["In", "2d", 0.5, 0, 0.5], ["Br", "4e", 0.1143, 0.0366, 0.2338], ["Br", "4e", 0.2136, 0.7165, 0.058], ["Br", "4e", 0.3531, 0.1642, 0.0476]], "relaxed_in": "r²SCAN+rVV10", "before_relaxation": {"source": "a calculated one from the Alexandria database", "space_group": "P2_1/c", "cell": {"a": 8.003, "b": 8.51, "c": 13.995, "beta": 124.37}, "sites": [["Rb", "4e", 0.2782, 0.0769, 0.7505], ["Er", "2a", 0, 0, 0], ["In", "2d", 0.5, 0, 0.5], ["Br", "4e", 0.1204, 0.0337, 0.2288], ["Br", "4e", 0.2278, 0.7232, 0.0581], ["Br", "4e", 0.3349, 0.177, 0.0508]]}}, "values": {"formation_energy_eV_per_atom": -1.817, "energy_above_hull_meV_per_atom": 19, "band_gap_eV": 3.35, "gap_is_direct": false, "least_direct_gap_eV": 3.38, "density_g_per_cm3": 4.3, "volume_Å3_per_atom": 36.04, "magnetic_order_without_4f_moments": "none", "dimensions_of_bonding": 3, "is_polar": false, "nearest_neighbours_Å": {"Er–Br": 2.75, "In–Br": 3.17, "Rb–Br": 3.39}, "neighbours": {"Rb": "8 Br at 3.39 to 3.95 Å [1 more Br at 4.50 Å]", "Er": "6 Br (2 at 2.75 and 4 at 2.77 Å) [ErBr₆ octahedron]", "In": "6 Br (2 at 3.17, 2 at 3.23 and 2 at 3.25 Å) [InBr₆ octahedron, angles 84 to 96°]", "Br1": "1 Er at 2.75 Å, 1 In at 3.17 Å and 2 Rb at 3.39 Å", "Br2": "1 Er at 2.77 Å, 1 In at 3.23 Å and 3 Rb (1 at 3.47, 1 at 3.60 and 1 at 3.95 Å)", "Br3": "1 Er at 2.77 Å, 1 In at 3.25 Å and 3 Rb (1 at 3.40, 1 at 3.59 and 1 at 3.79 Å)"}, "lowest_mixture_of_other_formulas": [{"formula": "Rb2ErBr5", "space_group": "Pnma", "share_of_atoms": 0.8, "formation_energy_eV_per_atom": -2.11, "structure_is_by_analogy": true}, {"formula": "InBr", "space_group": "Cmcm", "share_of_atoms": 0.2, "formation_energy_eV_per_atom": -0.741, "structure_is_from": "the Materials Project"}], "energy_above_that_mixture_meV_per_atom": 19}, "notes_on_the_results": {"notes": ["Through its 6 Br, Er shares corners with 6 In. Through its 6 Br, In shares corners with 6 Er. That count leaves out Rb.", "The formation energy is relative to bcc Rb, hcp Er (taken without spin, though weak 5d moments would lower that metal by about 20 meV per atom in r²SCAN with 4f frozen), fcc In and solid Br₂.", "No moments survive from a start with parallel spins.", "The band gap is indirect, from the zone-boundary point k = (0, 0.5, 0.5) to the zone-boundary point k = (0.5, 0, 0). The least direct gap lies at the zone-boundary point k = (0.5, 0, 0). Here k is in the reciprocal axes of the conventional cell."], "on_the_method": {"known_error": "On compounds with a large volume per atom in our tests, it missed measured formation enthalpies by 0.06 eV per atom and volumes by 1.7% on average. Its competing phases and elements may have used any of our builds. Put on one zero, their energies agreed within 0.13 meV per atom in nine of ten, but about one magnetic run in fifty ended in another state."}}, "run_times": {"relaxation_and_ground_state": ["The learned potential PET-OMat, first guess at the structure, which DFT may not use (20 atoms): 6 s on 4 vCPUs (AMD EPYC).", "Our DFT code, r²SCAN+rVV10 single point (20 atoms, 18 k-points, spin-polarised): 22 s on 16 vCPUs (Intel Xeon).", "Our DFT code, r²SCAN+rVV10 relaxation, 2 runs (20 atoms): 15 s (60 k-points, 2 steps) and 24 s (18 k-points, 6 steps) on 16 vCPUs (Intel Xeon).", "Our DFT code, r²SCAN+rVV10 single point with band energies, 3 runs (20 atoms, 18 k-points): from 10 s (bands at 9 k-points) to 30 s (bands at 48 k-points) on 16 vCPUs (Intel Xeon), summing to 54 s.", "Together these used 31 vCPU-minutes."]}}